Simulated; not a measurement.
{"formula": "Al2O3", "space_group": "R-3c", "property": "a dopant's or impurity's charge states, levels and formation energy", "of": {"defect": "Ge on Al's site"}, "series": ["Guests on Al's site in Al2O3 (R-3c)", "Ge on Al's site in different crystals"], "results": {"r²SCAN": {"method": {"name": "r²SCAN supercell at one k-point, searched from several starting structures in PBEsol, corrected for its size, and set against HSE06's band edges, with the energies of the states that are stable or nearly so from a larger supercell of 190 atoms", "program": "VASP 6.6.1 for the supercells and the alignment of the band edges, and our DFT code for the host's permittivities, gap in HSE06 and competing phases, with our own scripts for the search, the relaxations and the size correction", "known_error": "As it's run here, 16 levels of single donors were 0.12 eV from measured ones on average, or 39% of their mean depth. It gave no value for 4 more, which may be the harder ones. The tests of the method as it's run here weren't blind: the calculation, and our rules for which values count, were refined after results on those cases had been seen, though nothing was fitted to them. With earlier builds and no larger supercell, a blind test missed our pass mark on 20 donors, whose depths were 0.15 eV from measured ones on average (75% of the mean depth). Formation energies were checked only for 8 interstitial 3d metals in Si, and were 0.43 eV (16%) from measured ones on average, and mostly too low.", "formation_energies": "They are VASP's, all lowered by 0.12 eV, which is our DFT code's difference from it on single points at a charge of +1, each with its own elements. That is because VASP's PAW files here are lighter. At a charge of −1 the shifted energy still lies about 0.11 eV below our DFT code's."}, "values": {"host_band_gap_in_HSE06_eV": 8.11, "stable_charges": [1, -1, -2, -3], "transition_levels": [{"charges": "+1/-1", "above_valence_band_eV": 5.64, "below_conduction_band_eV": 2.47}, {"charges": "-1/-2", "above_valence_band_eV": 7.92, "below_conduction_band_eV": 0.18}, {"charges": "-2/-3", "above_valence_band_eV": 7.99, "below_conduction_band_eV": 0.12}], "formation_energy_with_fermi_level_at_valence_band_top_eV": {"+1": -3.1, "0": 2.77, "-1": 8.17, "-2": 16.1, "-3": 24.09}, "formation_energy_with_fermi_level_in_mid_gap_eV": 0.95, "growth_for_these_energies": {"favours_the_defect": "most", "chemical_potentials_from_elements_at_0_K_eV": {"Ge": 0.0, "Al": -4.1}, "in_equilibrium_with": ["elemental Ge", "solid Al₂GeO₅ (structure by analogy)"]}, "unpaired_electrons": {"+1": 0, "-1": 0, "-2": 1, "-3": 0}, "capture_of_a_carrier": {"charge_before": -1, "captures": "hole", "zero_phonon_line_eV": 5.4, "relaxation_energy_eV": 1.48, "mean_phonon_energy_meV": 76, "huang_rhys_factor": 19.5, "classical_barrier_to_nonradiative_capture_eV": 2.59, "emission_peak_if_radiative_eV": 3.92, "emission_width_at_300_K_eV": 0.83}}, "bader_charges": {"method": "Bader's partition of r²SCAN's density in our DFT code, on VASP's structures and spins, in units of e. They are usually much smaller than formal charges.", "by_the_cell's_charge": {"+1": {"guest": 2.56, "atom_that_it_replaces": 2.6, "nearest_neighbours": [{"element": "O", "count": 6, "mean_charge": -1.59, "in_the_perfect_crystal": -1.73}]}, "−1": {"guest": 1.36, "atom_that_it_replaces": 2.6, "nearest_neighbours": [{"element": "O", "count": 6, "mean_charge": -1.67, "in_the_perfect_crystal": -1.73}]}, "−2": {"guest": 0.74, "atom_that_it_replaces": 2.6, "nearest_neighbours": [{"element": "O", "count": 3, "mean_charge": -1.67, "in_the_perfect_crystal": -1.73}]}, "−3": {"guest": 0.06, "atom_that_it_replaces": 2.6, "nearest_neighbours": [{"element": "Al", "count": 1, "mean_charge": 2.48, "in_the_perfect_crystal": 2.6}, {"element": "O", "count": 3, "mean_charge": -1.68, "in_the_perfect_crystal": -1.73}]}}}, "second_code": {"method": "Our DFT code repeated the stable states in r²SCAN as single points on VASP's structures and spins, with its own PAW files and its own energies of the elements. It then searched each for a lower electronic state, with the spin free and the atoms held. The structures, the band edges, any change in a larger supercell and any hydrogen-like estimate are taken from the first calculation, so those aren't checked.", "levels_above_valence_band": {"(+1/−1)": {"VASP_eV": 5.64, "dft_eV": 5.69, "difference_as_percent_of_the_gap": 0.7}, "(−1/−2)": {"VASP_eV": 7.92, "dft_eV": 7.87, "difference_as_percent_of_the_gap": -0.7}, "(−2/−3)": {"VASP_eV": 7.99, "dft_eV": 7.91, "difference_as_percent_of_the_gap": -1.0}}, "formation_energy_from_the_elements_in_mid_gap": {"VASP_eV": 5.17, "dft_eV": 5.05, "difference_as_percent": -2.3}, "search_by_charge": {"+1": "It found no state more than 0.05 eV lower.", "−1": "It found no state more than 0.05 eV lower.", "−2": "It found no state more than 0.05 eV lower.", "−3": "It found no state more than 0.05 eV lower."}}, "g0w0": {"method": "Our DFT code ran G₀W₀ from r²SCAN, without spin–orbit coupling, on the host's own cell, with a k-mesh of 3×3×3, and on the defect's closed shells, with the supercell's 80 sites and one k-point. A closed shell's quasiparticle gives the level with the atoms held, and our own code corrects that for the cell's size, taking its charge as a point. VASP's energy of the relaxation that follows is added where an electron leaves, and subtracted where one arrives. A level that takes several electrons at once is the mean of its steps. These levels weren't converged in the cell's size or checked against measurements, and a d or f level can depend strongly on the functional from which G₀W₀ starts.", "host's_gap_eV": 9.68, "levels": {"(+1/−1)": {"r²SCAN's_level_as_percent_of_HSE06's_gap": 70, "G₀W₀'s_level_above_its_valence_band_eV": 6.39, "as_percent_of_its_gap": 66, "steps": [{"from_charge": 1, "to_charge": 0, "G₀W₀'s_level_with_the_atoms_held_eV": 8.77, "r²SCAN's_relaxation_energy_eV": 1.98, "change_in_a_larger_supercell_eV": -0.02}, {"from_charge": -1, "to_charge": 0, "G₀W₀'s_level_with_the_atoms_held_eV": 4.65, "r²SCAN's_relaxation_energy_eV": 1.48, "change_in_a_larger_supercell_eV": -0.12}]}, "(−1/−2)": {"r²SCAN's_level_as_percent_of_HSE06's_gap": 98, "G₀W₀'s_level_above_its_valence_band_eV": 8.98, "as_percent_of_its_gap": 93, "steps": [{"from_charge": -1, "to_charge": -2, "G₀W₀'s_level_with_the_atoms_held_eV": 10.72, "r²SCAN's_relaxation_energy_eV": 1.62, "change_in_a_larger_supercell_eV": -0.12}]}, "(−2/−3)": {"r²SCAN's_level_as_percent_of_HSE06's_gap": 99, "G₀W₀'s_level_above_its_valence_band_eV": 8.7, "as_percent_of_its_gap": 90, "steps": [{"from_charge": -3, "to_charge": -2, "G₀W₀'s_level_with_the_atoms_held_eV": 7.45, "r²SCAN's_relaxation_energy_eV": 1.3, "change_in_a_larger_supercell_eV": -0.06}]}}}}, "HSE06": {"method": {"name": "HSE06 supercell at one k-point, with the atoms relaxed from where r²SCAN left them after a search in PBEsol, and corrected for its size, with r²SCAN's changes of energy in a larger supercell of 190 atoms", "program": "Our DFT code, after the semilocal runs in VASP 6.6.1, with our own scripts for the search, the relaxations and the size correction", "known_error": "As it's run here, 19 levels of single donors were 0.10 eV from measured ones on average, or 32% of their mean depth. It gave no value for 1 more, which may be the harder ones. The tests of the method as it's run here weren't blind: the calculation, and our rules for which values count, were refined after results on those cases had been seen, though nothing was fitted to them. With an earlier build of VASP, no larger supercell and the atoms held, a blind test missed our pass mark on 20 donors, whose depths were 0.13 eV from measured ones on average (59% of the mean depth)."}, "values": {"host_band_gap_eV": 8.12, "stable_charges": [1, -1, -3], "further_charges_may_be_stable": true, "transition_levels": [{"charges": "+1/-1", "above_valence_band_eV": 5.61, "below_conduction_band_eV": 2.51}, {"charges": "-1/-3", "above_valence_band_eV": 7.76, "below_conduction_band_eV": 0.36}]}}, "DD-RSH-CAM": {"method": {"name": "DD-RSH-CAM supercell at one k-point, with the atoms relaxed from where r²SCAN left them after a search in PBEsol, and corrected for its size, with r²SCAN's changes of energy in a larger supercell of 190 atoms", "program": "Our DFT code, after the semilocal runs in VASP 6.6.1, with our own scripts for the search, the relaxations and the size correction", "known_error": "As it's run here, 20 levels of single donors were 0.15 eV from measured ones on average, or 50% of their mean depth, and mostly too deep. The tests of the method as it's run here weren't blind: the calculation, and our rules for which values count, were refined after results on those cases had been seen, though nothing was fitted to them. With an earlier build of VASP, no larger supercell and the atoms held, a blind test missed our pass mark on 17 donors, whose depths were 0.19 eV from measured ones on average (79% of the mean depth)."}, "values": {"host_band_gap_eV": 9.99, "stable_charges": [1, -1, -3], "further_charges_may_be_stable": true, "transition_levels": [{"charges": "+1/-1", "above_valence_band_eV": 7.06, "below_conduction_band_eV": 2.93}, {"charges": "-1/-3", "above_valence_band_eV": 8.95, "below_conduction_band_eV": 1.04}]}}}, "agreement": "The functionals r²SCAN, HSE06 and DD-RSH-CAM agree that this defect can turn positive (a donor level) or negative (an acceptor level), but not on its charges: in r²SCAN it is stable at a charge of +1, −1, −2 and −3; in HSE06 and DD-RSH-CAM at +1, −1 and −3. A level counts here however deep it is, and needn't dope the crystal. Further charges may be stable in HSE06 and DD-RSH-CAM. Of the levels that can be compared, (−1/−3) differs most: HSE06 and DD-RSH-CAM put it 96% and 90% of the way up their gaps, and differ by 6% of the gap. These results aren't independent: the hybrids start from r²SCAN's structures and spins, or from each other's, and try no other charge, and r²SCAN takes HSE06's band edges.", "formation_energy_from_the_elements_in_mid_gap": {"about": "The guest comes from its element at 0 K, and any atom that it replaces returns to its own, so no compound limits their chemical potentials. The Fermi level is in the middle of HSE06's gap, and each method has its own lowest charge there. The elements have r²SCAN's structures and magnetic orders in each method, but for weak moments and moves worth under 0.05 eV, and any change that r²SCAN found in a larger supercell is added in each. Unless it's noted otherwise, the r²SCAN and rev-vdW-DF2 values are VASP's, shifted by our DFT code's difference from it on single points in r²SCAN. The HSE06 value comes from the same code and supercells as its levels, with no dispersion forces. The rev-vdW-DF2 value comes from single points in VASP on r²SCAN's structures and spins, at each charge within 0.5 eV of the lowest in r²SCAN. HSE06's and rev-vdW-DF2's formation energies haven't been checked against measurements.", "r²SCAN": {"program": "VASP, shifted towards our DFT code", "charge": 1, "energy_eV": 5.05}, "HSE06": {"program": "our DFT code", "charge": 1, "energy_eV": 5.01, "by_charge_with_fermi_level_at_valence_band_top_eV": {"+1": 0.95, "−1": 12.16, "−3": 27.67}}, "rev-vdW-DF2": {"program": "VASP, shifted towards our DFT code", "charge": 1, "energy_eV": 5.03}, "agreement": {"on_the_sign": "they agree", "spread_eV": 0.04, "spread_as_percent_of_the_mean_size": 1}}, "explaining_quantities": {"about": "These are for the first supercell, and the charges that came out stable, except those whose energy is only an estimate. Each functional relaxes from the last one's structure, and stops once it's predicted to gain under 8 meV more (16 in r²SCAN, after its first step), so distances may be a few hundredths of an Å off its own minimum, or still the last one's. One k-point can split bonds that should be equal, by as much as 6% for a soft centre in a narrow gap, and so a splitting of that size doesn't show a real distortion. A guest's move off its site may be false too. Orbitals are Kohn–Sham ones at the supercell's one k-point, which misses the band edges, and count from that functional's own valence-band top with no correction for the cell's charge, so they aren't transition levels. The nearest atoms needn't all be bonded.", "host_band_edges_on_r²SCAN's_structure_with_the_mean_potentials_aligned": {"r²SCAN": {"valence_band_top_eV": 0.0, "conduction_band_bottom_eV": 7.15}, "HSE06": {"valence_band_top_eV": -0.88, "conduction_band_bottom_eV": 7.23}}, "host_static_permittivity_in_r²SCAN_principal_values": [9.4, 9.4, 11.4], "r²SCAN": {"moments_and_shares": "within VASP's atomic spheres", "nearest_atoms_of_the_replaced_atom_Å": {"O": [1.86, 1.86, 1.86, 1.97, 1.97, 1.97]}, "by_charge": {"+1": {"nearest_atoms_Å": {"O": [1.85, 1.85, 1.85, 1.96, 1.96, 1.96]}, "guest_off_its_site_Å": 0.01, "largest_move_of_a_host_atom_Å": 0.06, "the_cell's_moment_μB": 0, "highest_filled_orbital": {"eV": -0.16, "percent_on_the_guest": 0}, "lowest_empty_orbital": {"eV": 6.31, "percent_on_the_guest": 44}}, "-1": {"no_atom_moved_in_this_functional": true, "nearest_atoms_Å": {"O": [2.06, 2.06, 2.06, 2.29, 2.28, 2.29]}, "guest_off_its_site_Å": 0.26, "largest_move_of_a_host_atom_Å": 0.32, "the_cell's_moment_μB": 0, "highest_filled_orbital": {"eV": 3.9, "percent_on_the_guest": 39}, "lowest_empty_orbital": {"eV": 7.78, "percent_on_the_guest": 49}}, "-2": {"nearest_atoms_Å": {"O": [2.04, 2.04, 2.04, 2.7, 2.7, 2.7]}, "guest_off_its_site_Å": 0.73, "largest_move_of_a_host_atom_Å": 0.38, "the_cell's_moment_μB": 1, "moment_on_the_guest_μB": 0.4, "highest_filled_orbital": {"eV": 5.92, "percent_on_the_guest": 62}, "lowest_empty_orbital": {"eV": 7.5, "percent_on_the_guest": 57}}, "-3": {"nearest_atoms_Å": {"O": [2.05, 2.06, 2.06, 2.78, 2.78], "Al": [2.46]}, "guest_off_its_site_Å": 0.76, "largest_move_of_a_host_atom_Å": 0.63, "the_cell's_moment_μB": 0, "highest_filled_orbital": {"eV": 5.82, "percent_on_the_guest": 56}, "lowest_empty_orbital": {"eV": 8.12, "percent_on_the_guest": 9}}}}, "HSE06": {"moments_and_shares": "Hirshfeld's and Voronoi's, in our DFT code", "nearest_atoms_of_the_replaced_atom_Å": {"O": [1.86, 1.86, 1.86, 1.97, 1.97, 1.97]}, "by_charge": {"+1": {"nearest_atoms_Å": {"O": [1.84, 1.84, 1.84, 1.95, 1.95, 1.95]}, "guest_off_its_site_Å": 0.01, "largest_move_of_a_host_atom_Å": 0.06, "the_cell's_moment_μB": 0, "highest_filled_orbital": {"eV": -0.17, "percent_on_the_guest": 0}, "lowest_empty_orbital": {"eV": 7.75, "percent_on_the_guest": 32}}, "-1": {"nearest_atoms_Å": {"O": [2.06, 2.06, 2.06, 2.29, 2.29, 2.3]}, "guest_off_its_site_Å": 0.27, "largest_move_of_a_host_atom_Å": 0.32, "the_cell's_moment_μB": 0, "highest_filled_orbital": {"eV": 4.11, "percent_on_the_guest": 35}, "lowest_empty_orbital": {"eV": 8.81, "percent_on_the_guest": 34}}, "-3": {"nearest_atoms_Å": {"O": [2.05, 2.05, 2.05, 2.75, 2.75], "Al": [2.47]}, "guest_off_its_site_Å": 0.72, "largest_move_of_a_host_atom_Å": 0.66, "the_cell's_moment_μB": 0, "highest_filled_orbital": {"eV": 6.04, "percent_on_the_guest": 44}, "lowest_empty_orbital": {"eV": 9.09, "percent_on_the_guest": 6}}}}, "DD-RSH-CAM": {"moments_and_shares": "Hirshfeld's and Voronoi's, in our DFT code", "nearest_atoms_of_the_replaced_atom_Å": {"O": [1.86, 1.86, 1.86, 1.97, 1.97, 1.97]}, "by_charge": {"+1": {"nearest_atoms_Å": {"O": [1.83, 1.83, 1.83, 1.93, 1.94, 1.94]}, "guest_off_its_site_Å": 0.02, "largest_move_of_a_host_atom_Å": 0.06, "the_cell's_moment_μB": 0, "highest_filled_orbital": {"eV": -0.19, "percent_on_the_guest": 0}, "lowest_empty_orbital": {"eV": 10.16, "percent_on_the_guest": 26}}, "-1": {"nearest_atoms_Å": {"O": [2.06, 2.07, 2.07, 2.29, 2.3, 2.3]}, "guest_off_its_site_Å": 0.28, "largest_move_of_a_host_atom_Å": 0.32, "the_cell's_moment_μB": 0, "highest_filled_orbital": {"eV": 4.54, "percent_on_the_guest": 38}, "lowest_empty_orbital": {"eV": 10.77, "percent_on_the_guest": 33}}, "-3": {"nearest_atoms_Å": {"O": [2.05, 2.05, 2.05, 2.74, 2.74], "Al": [2.4]}, "guest_off_its_site_Å": 0.68, "largest_move_of_a_host_atom_Å": 0.77, "the_cell's_moment_μB": 0, "highest_filled_orbital": {"eV": 6.44, "percent_on_the_guest": 45}, "lowest_empty_orbital": {"eV": 11.02, "percent_on_the_guest": 5}}}}}, "structure": {"host": {"relaxed_in": "r²SCAN", "relaxed_by": "our DFT code", "cell": {"a": 4.759, "c": 12.996}, "sites": [["Al", "12c", 0, 0, 0.1481], ["O", "18e", 0.3064, 0, 0.25]], "starting_structure": "a measured one from the Crystallography Open Database"}, "defect_in_r²SCAN": {"supercell_vectors_Å": [[-4.759, -8.244, 0.0], [-9.519, 0.0, 0.0], [-4.759, -2.748, -8.664]], "the_16_nearest_atoms_from_the_guest_by_charge_Å": {"+1": [["O", -1.65, 0.1, -0.84], ["O", 0.74, -1.47, -0.84], ["O", 0.91, 1.38, -0.84], ["O", 1.45, 0.02, 1.31], ["O", -0.74, 1.25, 1.31], ["O", -0.71, -1.27, 1.31], ["Al", 0.0, 0.0, 2.7], ["Al", 0.0, -2.79, 0.48], ["Al", -2.42, 1.4, 0.48], ["Al", 2.42, 1.4, 0.48], ["O", -1.45, -2.74, -0.85], ["O", -1.65, 2.63, -0.85], ["O", 3.1, 0.12, -0.85], ["Al", -2.39, -1.4, -1.71], ["Al", 2.41, -1.37, -1.71], ["Al", -0.01, 2.77, -1.71]], "-1": [["O", 1.08, 1.64, -0.61], ["O", -1.97, 0.11, -0.62], ["O", 0.88, -1.76, -0.61], ["O", 1.55, 0.05, 1.68], ["O", -0.82, 1.31, 1.68], ["O", -0.73, -1.37, 1.68], ["Al", 0.0, 0.0, 2.82], ["Al", 2.38, 1.39, 0.75], ["Al", 0.01, -2.76, 0.75], ["Al", -2.4, 1.37, 0.75], ["Al", 2.42, -1.39, -1.44], ["Al", -0.01, 2.79, -1.44], ["Al", -2.42, -1.4, -1.44], ["O", 3.09, 0.11, -0.58], ["O", -1.65, 2.62, -0.58], ["O", -1.45, -2.74, -0.58]], "-2": [["O", 1.11, 1.7, -0.13], ["O", -2.03, 0.11, -0.13], ["O", 0.92, -1.81, -0.13], ["O", -0.83, 1.35, 2.18], ["O", -0.76, -1.4, 2.18], ["O", 1.59, 0.04, 2.19], ["O", 1.72, -0.11, -2.28], ["O", -0.77, 1.54, -2.29], ["O", -0.95, -1.44, -2.29], ["Al", -2.43, -1.41, -0.98], ["Al", 2.44, -1.4, -0.98], ["Al", 0.0, 2.81, -0.98], ["Al", 2.35, 1.37, 1.25], ["Al", 0.01, -2.72, 1.24], ["Al", -2.36, 1.35, 1.25], ["Al", 0.0, 0.0, -2.99]], "-3": [["O", 0.92, -1.83, -0.13], ["O", -2.05, 0.11, -0.12], ["O", 1.12, 1.72, -0.13], ["Al", 0.0, 0.0, -2.46], ["O", -0.76, -1.43, 2.26], ["O", -0.86, 1.37, 2.26], ["O", 1.61, 0.05, 2.26], ["O", 1.82, -0.1, -2.29], ["O", -0.82, 1.63, -2.29], ["O", -1.0, -1.53, -2.29], ["Al", 2.32, 1.35, 1.28], ["Al", 2.45, -1.41, -0.96], ["Al", -2.44, -1.42, -0.96], ["Al", -0.01, 2.82, -0.96], ["Al", -2.34, 1.34, 1.28], ["Al", 0.01, -2.7, 1.28]]}}}, "notes": {"on all the methods": ["Charges from +1 to −3 were calculated, in a supercell of 80 atoms whose images lie 9.5 Å apart. There, at one mean-value k-point, away from Γ, VASP relaxed 61 defect structures with PBEsol, and then, with r²SCAN, the best at each charge that the defect held. A relaxation stops, often at its first step in the second functional, once it is predicted to gain under 4 meV more in the first or 8 meV in the second (16 after its first step), and that gain is counted. One that runs out of steps may have up to 50 meV left. The size correction (after Kumagai and Oba) uses a static permittivity of 9.4 to 11.4 by axis. Of the structures in PBEsol, 28 began from random distortions, at charges of +1, 0, −1, −2 and −3. Where PBEsol left other forms near the best there, the lowest few were relaxed in r²SCAN too. Last, ten in PBEsol began from the best structure of a nearby charge. That stage found no clearly lower state that is counted.", "Only the nearest neighbours are listed, so longer bonds may be left out.", "Every value leaves out spin–orbit coupling, which in r²SCAN hardly changes the host's gap.", "The host was relaxed with its symmetry kept. On a coarser k-mesh that both codes took, VASP's gap with the supercell's PAW files differs from our DFT code's in HSE06 by −0.025 eV (−0.3%), and in DD-RSH-CAM by −0.117 eV (−1.2%). The conduction-band bottom is set by our DFT code's gap, so depths below it from VASP's cells would change by as much against VASP's own.", "DD-RSH-CAM's share of exact exchange comes from the electronic permittivity in r²SCAN, and wasn't made self-consistent. Fitted to the screening in the random-phase approximation on r²SCAN's bands, its inverse range is 1.56 Å⁻¹.", "The search can still miss a lower structure. In 91 settled defects of a random sample, twelve further random starting structures at each charge that they held lowered the least energy at some Fermi level by over 0.1 eV in 11, in r²SCAN's first supercell. The median of those falls was 0.4 eV (17% of the gap), and the largest 1.9 eV. Counting unstable charges too, 27 of 424 states fell by over 0.1 eV. This record's values include no such further random structures.", "To scale any error here, 0.1 eV is 1.2% of this crystal's gap in HSE06. The tests and other runs of ours that the methods' notes cite mostly used earlier builds of the programs."], "on r²SCAN": ["Aligned by the mean electrostatic potential, HSE06's valence-band top lies 0.88 eV below r²SCAN's, and its conduction-band bottom 0.07 eV above r²SCAN's, whose gap is 7.15 eV with the supercell's settings. Unless it is said below, a deep level stays put while those edges move, so its depth changes by that edge's shift.", "With r²SCAN, VASP also relaxed the states that are stable or nearly so in a larger supercell, of 190 atoms whose images lie 12.7 Å apart, and corrected them likewise. That changed their energies by −0.01 eV at +1, −0.03 eV at 0, −0.15 eV at −1, −0.26 eV at −2 and −0.33 eV at −3. The results include those changes, while the structures and the relaxation that follows a capture are the first cell's. Any other charge takes the change of the nearest one that was repeated. Counting from the valence-band top, the first cell alone gave (+1/−1) at 5.71 eV; (−1/−2) at 8.04 eV; (−2/−3) at 8.05 eV. A still larger cell might move (−1/−2) by up to as much again, either way.", "The level (+1/−1) takes more than one electron at once (negative U), and there the charge 0 lies 0.24 eV higher.", "At a charge of +1, it has 6 O at 1.85 to 1.96 Å, where Al had 6 O at 1.86 to 1.97 Å. At a charge of −1, it has 6 O at 2.06 to 2.29 Å, where Al had 6 O at 1.86 to 1.97 Å, and lies 0.3 Å off the site. At a charge of −2, with one unpaired electron and 64% of the atoms' spin on one Ge, it has 3 O at 2.04 Å, where Al had 6 O at 1.86 to 1.97 Å (of which 3 O are now 2.70 Å away), and lies 0.7 Å off the site. At a charge of −3, it has 3 O at 2.06 Å and 1 Al at 2.46 Å, where Al had 6 O at 1.86 to 1.97 Å (of which 3 O are now 2.78 Å away), and lies 0.8 Å off the site.", "At a charge of −1 the defect can capture a hole from the valence-band top, which frees 5.40 eV. The atoms then move, by 1.8 amu^½ Å in mass-weighted distance, and give 1.48 eV to phonons, so the emission peaks at 3.92 eV. Of that relaxation, 0.49 eV is the correction for the cell's size, mostly for the ions' polarisation beyond it. The motion and its forces are only those within the cell. By the forces that set off that motion, the phonons' mean energy is 76 meV, and so the Huang–Rhys factor is 20. That makes the band 0.79 eV wide at half its height in the cold, and 0.83 eV at 300 K. The two states' parabolas cross 2.6 eV up, which is the classical barrier to capture without light. Any error in HSE06's gap passes into these energies. This capture is at the level (0/−1), 5.40 eV above the valence-band top and 2.71 eV below the conduction-band bottom. That isn't among the levels above, since the state at a charge of 0 misses being stable by 0.24 eV where it comes nearest. In that state, with one unpaired electron and 40% of the atoms' spin on one Ge, it has 6 O at 1.97 to 2.12 Å, where Al had 6 O at 1.86 to 1.97 Å. Stiff modes rule the phonons' mean energy, so the Huang–Rhys factor is a lower bound. The hole is taken from its band's edge, though by this method it first traps itself in this crystal, by 0.80 eV, which would lower the zero-phonon line by as much. In our tests of an earlier version of this method in GaN, emission peaks were 0.15 to 0.9 eV too low, or 4 to 26% of its gap.", "That near the conduction-band bottom, and at so high a charge, (−1/−2) and (−2/−3) may not lie in the gap at all, given the error of the correction for the cell's size.", "O₂ is taken as no richer than at 1000 K and 1 bar, and all else is at 0 K. With the Fermi level less than 3.10 eV above the valence-band top, or less than 0.08 eV below the conduction-band bottom, its energy is below zero, so it would form until it had pushed the Fermi level back.", "The size correction reaches 1.7 eV in the first supercell, so the energy at a charge of −3 is less sure. The charge −2 is stable by only 0.03 eV, which is within this method's error, so it may not be stable at all. HSE06 often makes so wide a gap too narrow, by a few tenths of an eV or, in the widest, by over 2 eV, so levels may lie further from one edge or both than is given, and one just inside the true gap may be missed. The edges' error also passes into the formation energies of charged states, and of those with a shallow or localised carrier.", "The chemical potentials rest on energies at 0 K in r²SCAN, by our DFT code, of the elements, the host and any competing phases, each relaxed within its symmetry and searched for lower magnetic states in small cells. Those phases were picked from lists of known and predicted crystals by earlier calculations and learned potentials' estimates, so one may have been missed. Unmeasured cells that seem to be only the host with a little of the guest weren't counted.", "The potentials depend on a compound of which our lists have no measured structure. If it isn't really so stable, the defect would usually cost less."], "on HSE06": ["Our DFT code then relaxed the perfect cell and five of the defect's structures in HSE06, on the same lattice. The perfect cell's atoms hardly moved. The valence-band top and the gap of 8.12 eV are HSE06's by our DFT code for the crystal's own cell, whose atoms were relaxed likewise, but on a k-mesh and with its symmetry kept. That widened the gap by 0.01 eV.", "At each structure's end our DFT code searched for a lower electronic state, with the net spin free. The atoms were held in that search, so it can miss a state that is lower only once they have moved. For the states that count it found none more than 0.03 eV lower.", "With r²SCAN, VASP also relaxed the states that are stable or nearly so in a larger supercell, of 190 atoms whose images lie 12.7 Å apart, and corrected them likewise. That changed their energies by −0.01 eV at +1, −0.03 eV at 0, −0.15 eV at −1, −0.26 eV at −2 and −0.33 eV at −3. HSE06 wasn't run in that cell, and its energies at those charges are given the same changes. A still larger cell might move a level by up to as much again, either way. Any other charge takes the change of the nearest one that was repeated.", "As the Fermi level rises through the gap, the defect's charge goes from +1 to −1, then −3. (+1/−1) lies 5.61 eV above the valence-band top and 2.51 eV below the conduction-band bottom. It takes more than one electron at once (negative U), and there the charge 0 lies 0.34 eV higher. (−1/−3) lies 7.76 eV above the valence-band top and 0.36 eV below the conduction-band bottom. It takes more than one electron at once, but there the charge −2 lies 0.04 eV higher, so near that a negative U isn't shown.", "Counting from the valence-band top, the study from r²SCAN's energies, in HSE06's gap of 8.11 eV on r²SCAN's structure, has (+1/−1) at 5.64 eV; (−1/−2) at 7.93 eV; (−2/−3) at 7.99 eV.", "At a charge of +1, it has 6 O at 1.84 to 1.95 Å, where Al had 6 O at 1.86 to 1.97 Å. At a charge of −1, it has 6 O at 2.06 to 2.30 Å, where Al had 6 O at 1.86 to 1.97 Å, and lies 0.3 Å off the site. At a charge of −3, it has 3 O at 2.05 Å and 1 Al at 2.47 Å, where Al had 6 O at 1.86 to 1.97 Å (of which 3 O are now 2.75 Å away), and lies 0.7 Å off the site.", "The defect's own relaxation in HSE06 gained 0.01 eV at +1, 0.01 eV at 0, 0.01 eV at −1, 0.00 eV at −2 and 0.03 eV at −3.", "The following capture's numbers are only for information, and aren't settled, since one of its two states isn't counted as stable. At a charge of −1 the defect can capture a hole from the valence-band top, which frees 5.27 eV. The atoms then move, by 2.0 amu^½ Å in mass-weighted distance, and give 1.60 eV to phonons, so the emission peaks at 3.67 eV. Of that relaxation, 0.49 eV is the correction for the cell's size, mostly for the ions' polarisation beyond it. The motion and its forces are only those within the cell. By the forces that set off that motion, the phonons' mean energy is 76 meV, and so the Huang–Rhys factor is 21. That makes the band 0.82 eV wide at half its height in the cold, and 0.87 eV at 300 K. The two states' parabolas cross 2.1 eV up, which is the classical barrier to capture without light. Any error in HSE06's gap passes into these energies. This capture is at the level (0/−1), 5.27 eV above the valence-band top and 2.85 eV below the conduction-band bottom. That isn't among the levels above, since the state at a charge of 0 misses being stable by 0.34 eV where it comes nearest. In that state, with one unpaired electron and 36% of the atoms' spin on one Ge, it has 6 O at 1.95 to 2.12 Å, where Al had 6 O at 1.86 to 1.97 Å.", "HSE06 often makes so wide a gap too narrow, by a few tenths of an eV or, in the widest, by over 2 eV, so levels may lie further from one edge or both than is given, and one just inside the true gap may be missed."], "on DD-RSH-CAM": ["Our DFT code then relaxed the perfect cell and five of the defect's structures in DD-RSH-CAM, on the same lattice. The perfect cell's atoms hardly moved. The valence-band top and the gap of 9.99 eV are DD-RSH-CAM's by our DFT code for the crystal's own cell, whose atoms were relaxed likewise, but on a k-mesh and with its symmetry kept. That widened the gap by 0.01 eV. DD-RSH-CAM's share of exact exchange falls from 100% at short range to 32% at long range, which is the inverse of the crystal's electronic permittivity, and is half way between at 0.3 Å.", "At each structure's end our DFT code searched for a lower electronic state, with the net spin free. The atoms were held in that search, so it can miss a state that is lower only once they have moved. For the states that count it found none more than 0.03 eV lower.", "With r²SCAN, VASP also relaxed the states that are stable or nearly so in a larger supercell, of 190 atoms whose images lie 12.7 Å apart, and corrected them likewise. That changed their energies by −0.01 eV at +1, −0.03 eV at 0, −0.15 eV at −1, −0.26 eV at −2 and −0.33 eV at −3. DD-RSH-CAM wasn't run in that cell, and its energies at those charges are given the same changes. A still larger cell might move a level by up to as much again, either way. Any other charge takes the change of the nearest one that was repeated.", "As the Fermi level rises through the gap, the defect's charge goes from +1 to −1, then −3. (+1/−1) lies 7.06 eV above the valence-band top and 2.93 eV below the conduction-band bottom. It takes more than one electron at once (negative U), and there the charge 0 lies 0.43 eV higher. (−1/−3) lies 8.95 eV above the valence-band top and 1.04 eV below the conduction-band bottom. It takes more than one electron at once, but there the charge −2 lies 0.08 eV higher, so near that a negative U isn't shown.", "Counting from the valence-band top, the study from r²SCAN's energies, in HSE06's gap of 8.1 eV, has (+1/−1) at 5.64 eV; (−1/−2) at 7.93 eV; (−2/−3) at 7.99 eV. That puts (+1/−1) 2.47 eV, (−1/−2) 0.18 eV and (−2/−3) 0.12 eV below HSE06's conduction-band bottom.", "At a charge of +1, it has 6 O at 1.83 to 1.94 Å, where Al had 6 O at 1.86 to 1.97 Å. At a charge of −1, it has 6 O at 2.06 to 2.30 Å, where Al had 6 O at 1.86 to 1.97 Å, and lies 0.3 Å off the site. At a charge of −3, it has 3 O at 2.05 Å and 1 Al at 2.40 Å, where Al had 6 O at 1.86 to 1.97 Å (of which 3 O are now 2.74 Å away), and lies 0.7 Å off the site, and one Al atom has moved 0.8 Å towards the defect's site.", "The defect's own relaxation in DD-RSH-CAM gained 0.02 eV at +1, 0.01 eV at 0, 0.02 eV at −1, 0.02 eV at −2 and 0.09 eV at −3.", "The following capture's numbers are only for information, and aren't settled, since one of its two states isn't counted as stable. At a charge of −1 the defect can capture a hole from the valence-band top, which frees 6.63 eV. The atoms then move, by 2.0 amu^½ Å in mass-weighted distance, and give 1.74 eV to phonons, so the emission peaks at 4.88 eV. Of that relaxation, 0.50 eV is the correction for the cell's size, mostly for the ions' polarisation beyond it. The motion and its forces are only those within the cell. By the forces that set off that motion, the phonons' mean energy is 76 meV, and so the Huang–Rhys factor is 23. That makes the band 0.86 eV wide at half its height in the cold, and 0.90 eV at 300 K. The two states' parabolas cross 3.4 eV up, which is the classical barrier to capture without light. Any error in DD-RSH-CAM's gap passes into these energies. This capture is at the level (0/−1), 6.63 eV above the valence-band top and 3.36 eV below the conduction-band bottom. That isn't among the levels above, since the state at a charge of 0 misses being stable by 0.43 eV where it comes nearest. In that state, with one unpaired electron and 36% of the atoms' spin on one Ge, it has 6 O at 1.96 to 2.11 Å, where Al had 6 O at 1.86 to 1.97 Å.", "In our tests on oxides of Zn, Cd or main-group metals, DD-RSH-CAM's gap was usually wider than the measured one, in nine of them by 0.7 eV on average. So this gap may be too wide, and levels may lie nearer one edge or both than is given."]}, "run_times": ["HSE06 single point, with a search for lower states, in our DFT code (80 atoms): 145 s on 8 vCPUs (AMD EPYC).", "HSE06 relaxation, with a search for lower states, in our DFT code (80 atoms): 60 s on 8 vCPUs (AMD EPYC).", "HSE06 band edges of the host in our DFT code (10 atoms): 10 s on 16 vCPUs (AMD EPYC).", "HSE06 relaxation of the host's own cell in our DFT code (10 atoms): 27 s on 8 vCPUs (Intel Xeon).", "HSE06 band edges of the host in our DFT code (10 atoms): 23 s on 8 vCPUs (AMD EPYC).", "HSE06 relaxation, with a search for lower states, in our DFT code, 5 runs (80 atoms): 14 to 18 s each on one H200.", "DD-RSH-CAM single point, with a search for lower states, in our DFT code (80 atoms): 190 s on 8 vCPUs (AMD EPYC).", "DD-RSH-CAM relaxation, with a search for lower states, in our DFT code (80 atoms): 142 s on 8 vCPUs (AMD EPYC).", "DD-RSH-CAM band edges of the host in our DFT code (10 atoms): 16 s on 16 vCPUs (AMD EPYC).", "DD-RSH-CAM relaxation of the host's own cell in our DFT code (10 atoms): 128 s on 8 vCPUs (Intel Xeon).", "DD-RSH-CAM band edges of the host in our DFT code (10 atoms): 110 s on 8 vCPUs (Intel Xeon).", "DD-RSH-CAM relaxation, with a search for lower states, in our DFT code, 5 runs (80 atoms): 19 to 35 s each on one H200.", "HSE06 single point, with a search for lower states, in our DFT code (80 atoms): 12 s on one H200.", "DD-RSH-CAM single point, with a search for lower states, in our DFT code (80 atoms): 30 s on one H200.", "HSE06 single point of a reference in our DFT code, 2 runs (1 to 2 atoms): 11 to 20 s each on 8 vCPUs (AMD EPYC).", "r²SCAN single point, with a search for lower states, in our DFT code, 5 runs (80 atoms): 36 to 52 s each on 8 vCPUs (AMD EPYC, Intel Xeon).", "r²SCAN single point of a reference in our DFT code, 2 runs (1 to 2 atoms): 3 to 4 s each on 8 vCPUs (AMD EPYC).", "G₀W₀ of the host in our DFT code (10 atoms): 29 s on 16 vCPUs (Intel Xeon).", "G₀W₀ of a doped supercell in our DFT code, 3 runs (80 atoms): 35 to 113 s each on 16 vCPUs (Intel Xeon)."]}